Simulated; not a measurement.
{"formula": "SrWO4", "space_group": "I4_1/a", "property": "point defect", "of": {"defect": "W vacancy"}, "method": {"name": "r²SCAN supercell at one k-point, searched from several starting structures in PBEsol, relaxed in VASP, given its energies by single points in our DFT code, corrected for its size, and set against HSE06's band edges", "program": "VASP 6.6.1 for the supercells' structures, with our DFT code for their energies, our DFT code for the band edges and the permittivity, and pydefect 0.10.1 for the correction", "known_error": "This sort of defect wasn't checked systematically, but donors' levels deeper than 0.1 eV were 0.4 eV from measured ones on average, and anion vacancies' 0.6 eV; formation energies were 0.5 eV off for Schottky and Frenkel pairs, nearly all in halides, and a like calculation of neutral oxygen vacancies was 0.8 eV off. All those tests but the oxygen vacancies' had VASP's energies for the supercells, and not our DFT code's. The cells weren't relaxed again in our DFT code, which would usually change the energies only slightly."}, "notes": ["Charges from +2 to −6 were calculated, in a supercell of 60 atoms whose images lie 10.5 Å apart. There, at one mean-value k-point, away from Γ, VASP relaxed 62 defect structures with PBEsol, and then, with r²SCAN, the best at each charge that the defect held. A relaxation stops, often at its first step in the second functional, once it is predicted to gain under 4 meV more in the first or 8 meV in the second, and that gain is counted. One that runs out of steps may have up to 50 meV left. The size correction (after Kumagai and Oba) uses a static permittivity of 7.6 to 9.2 by axis.", "The remaining notes are on the crystal's structure and ground state.", "In a wide-gap oxide of Ti, V, Nb, Ta, Mo or W, the gap in r²SCAN is typically 0 to 15% below the measured edge of absorption, by our tests."], "caution": "Some of these results are doubtful; see the notes after them.", "structure": {"origin_choice": 2, "cell": {"a": 5.431, "c": 11.93}, "sites": [["Sr", "4a", 0, 0.25, 0.125], ["W", "4b", 0, 0.25, 0.625], ["O", "16f", 0.1411, 0.015, 0.7076]], "relaxed_in": "r²SCAN", "starting_structure": "a calculated one from the Materials Project"}, "values": {"host_band_gap_eV": 6.05, "stable_charges": null, "transition_levels": [{"charges": "+2/+1", "above_valence_band_eV": 1.5, "below_conduction_band_eV": 4.54}, {"charges": "+1/0", "above_valence_band_eV": null, "below_conduction_band_eV": null}, {"charges": "0/-1", "above_valence_band_eV": null, "below_conduction_band_eV": null}, {"charges": "-1/-3", "above_valence_band_eV": 3.64, "below_conduction_band_eV": 2.41}, {"charges": "-3/-4", "above_valence_band_eV": null, "below_conduction_band_eV": null}, {"charges": "-4/-6", "above_valence_band_eV": null, "below_conduction_band_eV": null}], "formation_energy_with_fermi_level_at_valence_band_top_eV": {"+2": 1.0, "+1": 2.51, "0": null, "-1": 8.56, "-2": 12.34, "-3": null, "-4": null, "-6": null}, "formation_energy_with_fermi_level_in_mid_gap_eV": null, "growth_for_these_energies": {"favours_the_defect": "most", "chemical_potentials_from_elements_at_0_K_eV": {"W": -7.66}, "in_equilibrium_with": ["O₂ gas at 1000 K and 1 bar", "solid Sr₇W₄O₁₉ from the Materials Project"]}, "opposite_growth": {"chemical_potentials_from_elements_at_0_K_eV": {"W": 0.0}, "in_equilibrium_with": ["elemental W"], "adds_to_formation_energy_eV": 7.66}, "unpaired_electrons": {"+2": 2, "+1": 1, "0": 0, "-1": 1, "-3": 1, "-4": 0, "-6": 0}}, "ground_state": {"method": "r²SCAN", "program": "our DFT code", "energy_above_hull_meV_per_atom": 0, "magnetic_order": "none"}, "notes_on_the_results": {"notes": ["Aligned by the mean electrostatic potential, HSE06's valence-band top lies 0.72 eV below r²SCAN's, and its conduction-band bottom 0.44 eV above r²SCAN's, whose gap is 4.89 eV with the supercell's settings. These values leave out spin–orbit coupling, which narrows the ground state's gap by 0.05 eV. Unless it is said below, a deep level stays put while those edges move, so its depth changes by that edge's shift.", "The formation energies and levels are from single points in our DFT code with r²SCAN, at the same k-point, on the structures that VASP relaxed: the perfect cell's and the defect's at charges of +2, +1, 0, −1, −2, −3, −4, −5 and −6, and also as the trapped hole distorts it. The elements' energies are our DFT code's too, as the chemical potentials are. The structures, the spins, the orbitals that decide which states count and the relaxation that follows a capture are VASP's. So are r²SCAN's own gap and band edges above.", "The level (−1/−3) takes more than one electron at once (negative U), and there the charge −2 lies 0.14 eV higher.", "At a charge of −6, its 4 nearest O (at first 1.79 Å away) move about 0.7 Å outwards. At a charge of −3, with one unpaired electron and 95% of the atoms' spin on two O, one O atom nearby moves 1.3 Å, and then has 1 O at 1.33 Å, while 3 other O atoms move 0.7 to 0.9 Å. At a charge of −1, with one unpaired electron and 94% of the atoms' spin on three O, one O atom nearby moves 2.0 Å, into the empty site, and then has 2 O at 1.34 to 1.37 Å. At a charge of +1, with one unpaired electron and 99% of the atoms' spin on four O, one O atom nearby moves 2.3 Å, into the empty site, and then has 1 O at 1.29 Å, while one other O atom moves 1.6 Å towards the site, and 4 atoms have between them formed 2 O–O bonds of 1.29 Å. At a charge of +2, with two unpaired electrons and 95% of the atoms' spin on four O, one O atom nearby moves 2.2 Å, into the empty site, and then has 1 O at 1.23 Å, while one other O atom moves 1.5 Å towards the site, and 4 atoms have between them formed 2 O–O bonds of 1.23 Å.", "At a charge of 0 it or the atoms near it can rearrange, but the best such structure that was found misses being stable by 0.20 eV where it comes nearest: one O atom nearby moves 2.5 Å, into the empty site, and then has 1 O at 1.37 Å, while one other O atom moves 2.2 Å, and 4 atoms have between them formed 2 O–O bonds of 1.37 Å.", "The following capture's numbers are only for information, and aren't settled, since the energy of one of its two charges isn't. At a charge of 0 the defect can capture an electron from the conduction-band bottom, which frees 3.22 eV. The atoms then move, and give 3.06 eV to phonons, so the emission peaks at 0.16 eV. Of that relaxation, 0.32 eV is the correction for the cell's size, mostly for the ions' polarisation beyond it. The motion and its forces are only those within the cell. By the forces that set off that motion, the phonons' mean energy is 29 meV, and so the Huang–Rhys factor is 106. That makes the band 0.70 eV wide at half its height in the cold, and 0.98 eV at 300 K. The two states' parabolas cross 0.00 eV up, which is the classical barrier to capture without light. Any error in HSE06's gap passes into these energies. This capture is at the level (0/−1), 2.83 eV above the valence-band top and 3.22 eV below the conduction-band bottom. That isn't among the levels above, since the state at a charge of 0 misses being stable by 0.20 eV where it comes nearest. In that state, one O atom nearby moves 2.5 Å, into the empty site, and then has 1 O at 1.37 Å, while one other O atom moves 2.2 Å, and 4 atoms have between them formed 2 O–O bonds of 1.37 Å.", "At a charge of −4 at least one starting structure didn't settle, or rearranged the whole cell, and is left out. At a charge of −4 or above, the vacancy's holes can bond the anions around it in many ways. So further starting structures brought those anions together, or moved one towards the empty site. The most promising new structures, if any, were also relaxed in r²SCAN, and count where it finds them clearly lower. A still lower one isn't ruled out. At a charge of −6 the correction for the cell's size is 7.0 eV. It takes the charge as a point, and hasn't been tested here at so high a charge, so what rests on that state is less sure than usual.", "The closed shell at a charge of 0 came out unstable beside a stable open one, from whose structure it wasn't started. So a lower form or spin of it may have been missed, and its energy and levels aren't settled. The closed shell at a charge of −4 came out unstable beside a stable open one, from whose structure it wasn't started. So a lower form or spin of it may have been missed, and its energy and levels aren't settled. That charge may be the lowest in mid-gap, so the energy there isn't settled.", "These numbers aren't settled, and are only for information. The charges that came out stable are +2, +1, −1, −3 and −6.", "O₂ is taken as no richer than at 1000 K and 1 bar, and all else is at 0 K. With the Fermi level near enough to the conduction-band bottom its energy is below zero, so it would form until it had pushed the Fermi level back.", "The size correction reaches 7.0 eV, so the energy at a charge of −3, −4 and −6 is less sure. Its structure at a charge of −4 isn't described here, and may differ by bonds that are broken or made. Each charge's spin was chosen at a k-point that splits degenerate levels, and in PBEsol unless another came close there, so a higher one may be the true one. Only the nearest neighbours are listed, so longer bonds may be left out. In such a compound of W, HSE06's gap may be too wide as well as too narrow, and the levels' depths err with it. The edges' error also passes into the formation energies of charged states, and of those with a shallow or localised carrier.", "At one or more charges, the potentials at the distant atoms, on which the correction for the supercell's size is aligned, disagree among themselves. So that correction is unusually uncertain there, and the values that it's likeliest to spoil aren't given."]}, "run_times": {"this_property": ["Our DFT code, r²SCAN single point, 12 runs: from 7 s (12 atoms, 75 k-points) to 62 s (59 atoms, 1 k-point, spin-polarised, charged cell) on 4 vCPUs, summing to 7.7 min.", "Our DFT code, HSE06 single point with band energies (12 atoms, 32 k-points, bands at 1 k-point): 32 s on 16 vCPUs (AMD EPYC).", "Our DFT code, r²SCAN single point with band energies, 2 runs (12 atoms, 128 k-points): 10 s (bands at 4 k-points) and 14 s (bands at 15 k-points) on 4 vCPUs.", "Our DFT code, r²SCAN DFPT Γ-point phonons, permittivity and Born charges with their ground state (12 atoms, 75 k-points, further k-points of its own for the field's response): 18 s on 16 vCPUs (Intel Xeon).", "pydefect, finite-size charge corrections, 77 runs: 2 to 4 s each on 4 vCPUs, summing to 3.2 min.", "Its runs, timed or not, include those on the perfect crystal, and any on an element, but not those behind its hull of competing phases."]}}